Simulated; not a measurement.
{"formula": "Y2Ni2Zn15", "space_group": "R-3m", "property": "optical response and colour of a metal", "method": {"name": "r²SCAN", "program": "dft", "known_error": "In our tests on 21 metals, its reflectance near 633 nm missed the measured one by 4 percentage points in the median, but by 19 to 28 in copper, TiN and AuAl₂, and in an earlier test by 38 in VN."}, "notes": ["The spectrum is that of independent particles, without local fields or spin–orbit coupling. The free electrons' damping isn't calculated, but taken as 0.1 eV. The transitions between bands are smeared by 0.1 eV, and their lifetimes, which would smooth peaks and dips, are left out.", "A reflectance is a flat surface's at normal incidence, and the colour is that of its mirror reflection in daylight. They and ε are means over polarisations. The film is free-standing and has that mean ε, and the sunlight is AM1.5G. The sphere is far smaller than the wavelength, and a value for a range is a mean over photon energy.", "The lowest plasmon is taken as the first energy at which ε₁ rises through zero with an ε₂ under 2, or under 5 if that zero is sharp. The strongest peak of energy loss can lie far higher. Over 8 eV ε₁ often grazes zero, so the plasmon can be many eV wide, and another zero could have counted. Its energy hasn't been tested against measurement."], "values": {"unscreened_plasma_energy_of_free_electrons_eV": 3.89, "least_unscreened_plasma_energy_over_polarisations_eV": 3.44, "polarisation_of_plasmon_and_onset": "along c", "lowest_plasmon_eV": 13.31, "interband_onset_eV": null, "reflectance_percent": {"450 nm": 57, "550 nm": 55, "633 nm": 62, "650 nm": 62}, "permittivity_at_633_nm": {"ε1": -7.4, "ε2": 19}, "interband_ε2": {"0.5 eV": 120, "0.75 eV": 72, "1 eV": 42, "1.25 eV": 30, "1.5 eV": 24, "2 eV": 18, "3 eV": 14, "5 eV": 7.9}, "plasmonic_quality_−ε1/ε2_at_633_nm": 0.4, "colour_CIELAB": {"L*": 80, "a*": 4, "b*": 0, "C*": 4}, "sunlight_absorbed_by_an_opaque_piece_percent": 34, "daylight_through_a_10_nm_film_percent": 25, "width_of_hyperbolic_range_eV": 0.0, "absorption_of_a_small_sphere_in_water_um2_per_um3": {"400 to 700 nm": 16, "700 to 1350 nm": 4.4}, "mean_interband_ε2_from_800_to_2500_nm": 52}, "structure": {"cell": {"a": 8.768, "c": 12.843}, "sites": [["Y", "6c", 0, 0, 0.3333], ["Ni", "6c", 0, 0, 0.1014], ["Zn", "9d", 0.5, 0, 0.5], ["Zn", "18f", 0.2837, 0, 0], ["Zn", "18h", 0.1659, 0.8341, 0.4851]], "relaxed_in": "r²SCAN", "starting_structure": "a calculated one from the Alexandria database"}, "ground_state": {"method": "r²SCAN", "program": "dft", "energy_above_hull_meV_per_atom": 58, "magnetic_order": "none"}, "notes_on_the_results": {"notes": ["The free electrons' plasma energy is 3.89 eV (3.4 across c and 4.7 along c). The plasmon is given for light polarised along c, where the crystal conducts best. With the transitions between bands, the lowest plasmon lies at 13.31 eV, where that polarisation's ε₁ rises through zero and ε₂, with the free electrons' part, is 0.78.", "For light polarised along c, the ε₂ of the transitions between bands is already over 1 at 0.3 eV, the lowest energy that is looked at, so no onset is given. A clear window, in which it stays under 1 just above the plasmon, is looked for only where the plasmon lies under 5 eV.", "At 633 nm, depending on the polarisation, it reflects 59% across c and 66% along c, a contrast of 6 points by the unrounded values.", "The absorption of a small sphere of it in water has no strong, clear peak between 0.5 and 5 eV, but rises to 63 μm² per μm³ by 5 eV. The sphere's plasmon needs ε₁ near −3.5 and a small ε₂."]}, "run_times": {"this_property": ["r²SCAN single point with independent-particle optics (19 atoms, 200 k-points, 228 bands, k·p interpolation between the k-points): 2.9 min on 4 vCPUs (AMD EPYC)."]}}